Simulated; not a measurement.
{"material": "amorphous SiO₂/largely crystalline HfO₂ with an oxide layer of 75% Al and 25% Ga", "family": "dipole layers between amorphous silica and largely crystalline hafnia", "design": {"dopant": "Ga", "codopant": "Al", "share": 75}, "added_cations_1e14_per_cm2": {"Al": 5.44, "Ga": 1.81}, "method": "Learned potentials made this structure. NEP89 quenched the two films, and PET-MAD relaxed them, and then, with every mass set to 25 u, melted the middle of the stack at 5000 K, held it at 3200 K for 4.5 ps, cooled it to 1400 K in 9 ps and then to 100 K, and relaxed it. r²SCAN at 500 eV (PAW, Γ point, dipole correction) then relaxed it for up to 12 steps, towards 0.12 eV/Å. Atoms tagged 0 stayed where the potentials put them, and those tagged 2 moved as one body. The undoped stacks' and crystalline oxides' values were calculated beforehand in the DFT code, with the same PAW files. A threshold shift is the vacuum step of a blank, which is the same stack with a layer of HfO₂, less this stack's.", "check_against_measurements": "This method missed its check: for six elements, differences between mean shifts were 0.32 V off, where 0.25 was allowed and predicting no change gives 0.44. That supports a large change's direction, and not its size. The other quantities are unchecked. Measured with Al alone, in other stacks: +40 mV for each 10¹⁴/cm² (Suarez-Segovia et al., IEEE Electron Device Letters), and +0.12 V for 0.56 nm of its oxide (Zheng et al., IEEE Transactions on Electron Devices, 2022). No measured shift was compared for Ga.", "limits": "There is no silicon channel, gate metal or fixed charge, and the layer was put at the interface by hand. The potentials have no explicit long-range electrostatics. PET-MAD's energies favour large dipoles more than r²SCAN's do, so it probably exaggerates differences between layers. The slab's free faces can set its gap. The melt's height is fixed by an assumed volume for each oxide, which the added thickness mostly repeats.", "note": "This is one small glass. Its step scatters from glass to glass by 0.6 to 1.2 V, depending on the layer, so only the mean of many is a prediction. A state's shares are as the DFT code divides it among the atoms, and another division would give other shares.", "zero_of_the_shifts": "The blank only adds HfO₂ to HfO₂, which should shift nothing, yet its vacuum step lies 0.26 ± 0.05 V from that of the stack with no layer, for an unknown cause. So the zero of these shifts is unsure by about that much, and those from the blank were mostly more negative than the measured ones.", "threshold_shift_of_all_cells_V": {"mean": 0.193, "standard_error": 0.076, "cells": 128, "mean_from_the_stack_with_no_layer": 0.458}, "r2SCAN": {"vacuum_step_hafnia_less_silica_eV": -2.172, "slab_gap_eV": 4.427, "highest_filled_state_shares": {"O": 0.96, "Si": 0.02, "Hf": 0.01, "Al": 0.01, "Ga": 0.0}, "lowest_empty_state_shares": {"O": 0.39, "Si": 0.0, "Hf": 0.61, "Al": 0.0, "Ga": 0.0}, "threshold_shift_V": 1.197, "largest_force_left_eV_per_angstrom": 0.106, "dopants": {"Al": {"effective_coordination_number": 3.93, "oxygen_bond_angstrom": 1.783, "share_of_its_oxygens_on_Si": 0.43, "share_of_its_oxygens_on_Hf": 0.57}, "Ga": {"effective_coordination_number": 4.26, "oxygen_bond_angstrom": 1.865, "share_of_its_oxygens_on_Si": 0.44, "share_of_its_oxygens_on_Hf": 0.56}}, "Si_O_Si_bridges": 41, "oxygens_on_one_Si": 14, "O_O_bonds": 0}, "structure_from_the_learned_potentials": {"cell_angstrom": [10.5, 10.5, 29.0], "elements": "O O O O O O Si O Si Si Si O O O O O Si Si Si O O O O O O Si Si Si O O O Si O O O O Si O O O O Si O O O O Si Si O O Si Si O O Si O O O O O Si Si Si Si O O O Si O O O Si O O Hf O O Hf O Hf O O O Hf O Hf O O O O Hf O Hf Hf Hf Hf O O O O O O Hf O O O Hf O Hf O O O O Hf O O Hf Hf O O O Hf O O Hf O Hf O O O Hf Hf O O O Hf Hf O O O O Hf O O Al Ga Al Al O O O Al Ga O O O O Al O O O Al O O", "tags": "10111001101101000101001001100010000101111001000010001111001111100101010121112212222122111221211121121122211112112222121221122112211122122111222111111111111111111111", "positions_angstrom": [[7.795, 2.551, 10.097], [5.072, 6.774, 6.715], [5.062, 6.563, 10.342], [7.717, 4.294, 11.853], [0.716, 8.338, 12.255], [7.881, 7.636, 6.378], [1.552, 8.604, 6.72], [7.069, 8.133, 11.096], [4.363, 5.129, 9.955], [4.148, 9.952, 6.553], [7.561, 9.64, 11.337], [3.512, 4.86, 13.511], [2.979, 3.093, 6.622], [1.717, 3.081, 12.723], [3.766, 5.393, 8.445], [9.77, 1.144, 8.81], [4.413, 2.364, 6.854], [0.915, 6.882, 16.091], [8.202, 1.289, 9.214], [3.162, 4.628, 10.925], [1.189, 4.68, 8.204], [5.832, 3.13, 6.546], [0.57, 0.505, 12.819], [2.469, 7.542, 7.585], [9.342, 5.638, 5.657], [0.492, 6.831, 11.705], [4.216, 0.036, 15.072], [9.357, 4.074, 6.103], [6.7, 7.83, 8.569], [0.802, 9.751, 7.584], [0.933, 6.726, 10.126], [0.252, 5.694, 9.065], [4.373, 0.968, 6.006], [9.897, 6.681, 8.065], [2.63, 5.498, 6.122], [7.624, 5.924, 9.928], [3.447, 0.871, 9.007], [5.955, 2.292, 12.051], [0.566, 9.991, 10.262], [5.577, 4.046, 10.1], [9.404, 6.426, 11.901], [7.42, 2.819, 6.826], [1.883, 1.278, 8.824], [0.493, 3.034, 18.075], [0.444, 3.66, 6.016], [4.423, 2.023, 8.442], [1.805, 4.212, 6.747], [0.62, 0.262, 8.823], [4.005, 0.454, 13.552], [3.784, 10.035, 8.145], [9.432, 7.019, 6.524], [6.34, 7.835, 6.992], [4.027, 9.954, 18.331], [9.843, 4.712, 10.017], [6.549, 7.101, 9.987], [1.333, 5.718, 12.495], [8.34, 2.939, 5.417], [7.462, 1.465, 7.759], [2.216, 6.401, 15.279], [3.867, 0.592, 10.55], [2.397, 4.488, 12.369], [8.666, 5.299, 10.982], [3.084, 5.03, 15.065], [3.541, 6.37, 7.17], [8.438, 3.956, 7.502], [7.538, 0.004, 9.975], [2.795, 9.296, 5.848], [6.682, 3.283, 11.036], [5.598, 9.187, 6.428], [9.02, 9.711, 11.965], [0.24, 7.899, 5.981], [0.154, 9.827, 11.836], [7.84, 3.188, 21.564], [5.647, 3.452, 18.146], [8.25, 7.119, 16.083], [5.849, 7.179, 13.879], [7.839, 10.189, 21.565], [4.001, 1.434, 22.062], [5.685, 9.749, 15.244], [1.336, 6.683, 23.157], [7.884, 1.436, 23.522], [10.368, 6.685, 21.763], [10.367, 3.185, 21.765], [7.425, 3.38, 19.36], [2.631, 4.934, 23.533], [1.336, 3.183, 23.157], [8.965, 0.422, 17.586], [0.573, 8.458, 15.962], [9.004, 1.441, 19.862], [7.883, 4.935, 23.52], [6.591, 3.182, 23.151], [2.128, 8.376, 19.719], [9.253, 4.934, 22.049], [2.118, 3.102, 19.538], [4.891, 1.523, 18.246], [7.781, 10.303, 19.308], [0.19, 1.434, 23.577], [1.221, 0.045, 17.756], [7.689, 8.676, 17.453], [5.444, 1.433, 23.583], [4.217, 1.361, 16.071], [6.514, 1.524, 19.579], [1.337, 10.182, 23.157], [0.189, 4.935, 23.579], [2.59, 6.687, 21.575], [6.497, 5.323, 19.456], [5.435, 8.534, 17.712], [8.99, 4.849, 19.907], [7.658, 10.422, 16.124], [10.366, 10.183, 21.766], [3.078, 2.592, 17.859], [1.15, 1.372, 19.926], [5.114, 10.183, 21.77], [6.59, 6.682, 23.15], [2.631, 1.437, 23.534], [5.443, 8.432, 23.582], [2.442, 6.507, 19.343], [9.254, 1.434, 22.05], [3.702, 4.769, 19.794], [2.588, 3.188, 21.574], [7.841, 6.687, 21.564], [7.732, 6.993, 19.508], [1.141, 4.929, 19.692], [2.631, 8.436, 23.531], [4.003, 8.433, 22.06], [3.742, 1.474, 19.959], [8.393, 3.423, 15.516], [5.443, 4.933, 23.582], [7.883, 8.435, 23.519], [8.518, 3.622, 17.575], [2.387, 10.293, 19.433], [10.17, 4.9, 18.241], [0.189, 8.432, 23.579], [5.114, 3.183, 21.77], [10.04, 6.043, 15.784], [6.59, 10.182, 23.152], [9.254, 8.433, 22.049], [8.006, 8.811, 14.825], [9.912, 2.834, 14.524], [6.208, 6.977, 16.576], [5.115, 6.682, 21.768], [4.001, 4.933, 22.061], [2.588, 10.19, 21.575], [6.243, 8.426, 19.516], [4.988, 5.096, 18.558], [4.875, 0.847, 12.021], [6.426, 8.776, 13.871], [1.507, 9.963, 16.081], [1.494, 1.152, 15.326], [2.211, 3.783, 15.549], [6.297, 0.072, 17.638], [0.791, 1.976, 13.76], [10.372, 1.306, 18.479], [3.149, 9.489, 15.677], [6.433, 10.018, 12.509], [7.463, 5.25, 15.214], [7.395, 1.762, 15.461], [5.811, 5.994, 15.128], [1.18, 6.394, 17.679], [4.226, 6.778, 18.321], [8.789, 6.43, 17.92], [2.621, 2.254, 16.19], [4.499, 5.109, 15.853], [8.924, 8.593, 19.95]]}, "structure_after_r2SCAN": {"cell_angstrom": [10.5, 10.5, 29.0], "elements": "O O O O O O Si O Si Si Si O O O O O Si Si Si O O O O O O Si Si Si O O O Si O O O O Si O O O O Si O O O O Si Si O O Si Si O O Si O O O O O Si Si Si Si O O O Si O O O Si O O Hf O O Hf O Hf O O O Hf O Hf O O O O Hf O Hf Hf Hf Hf O O O O O O Hf O O O Hf O Hf O O O O Hf O O Hf Hf O O O Hf O O Hf O Hf O O O Hf Hf O O O Hf Hf O O O O Hf O O Al Ga Al Al O O O Al Ga O O O O Al O O O Al O O", "tags": "10111001101101000101001001100010000101111001000010001111001111100101010121112212222122111221211121121122211112112222121221122112211122122111222111111111111111111111", "positions_angstrom": [[7.822, 2.515, 10.154], [5.072, 6.774, 6.715], [5.109, 6.587, 10.339], [7.752, 4.322, 11.86], [0.748, 8.355, 12.264], [7.881, 7.636, 6.378], [1.552, 8.604, 6.72], [7.083, 8.183, 11.113], [4.442, 5.157, 9.908], [4.148, 9.952, 6.553], [7.612, 9.683, 11.266], [3.741, 5.073, 13.387], [2.979, 3.093, 6.622], [2.006, 3.129, 12.679], [3.766, 5.393, 8.445], [9.77, 1.144, 8.81], [4.413, 2.364, 6.854], [1.174, 7.291, 15.793], [8.202, 1.289, 9.214], [3.255, 4.654, 10.867], [1.189, 4.68, 8.204], [5.832, 3.13, 6.546], [0.62, 0.553, 12.776], [2.469, 7.542, 7.585], [9.342, 5.638, 5.657], [0.56, 6.84, 11.709], [4.37, 0.287, 14.964], [9.357, 4.074, 6.103], [6.7, 7.83, 8.569], [0.802, 9.751, 7.584], [0.94, 6.728, 10.122], [0.252, 5.694, 9.065], [4.373, 0.968, 6.006], [9.897, 6.681, 8.065], [2.63, 5.498, 6.122], [7.696, 5.996, 9.966], [3.447, 0.871, 9.007], [5.893, 2.431, 12.032], [0.626, 9.977, 10.247], [5.683, 4.1, 10.003], [9.484, 6.409, 11.949], [7.42, 2.819, 6.826], [1.883, 1.278, 8.824], [0.796, 3.494, 17.772], [0.444, 3.66, 6.016], [4.423, 2.023, 8.442], [1.805, 4.212, 6.747], [0.62, 0.262, 8.823], [4.078, 0.44, 13.42], [3.784, 10.035, 8.145], [9.432, 7.019, 6.524], [6.34, 7.835, 6.992], [4.372, 10.48, 18.087], [9.86, 4.709, 10.03], [6.588, 7.139, 10.0], [1.442, 5.743, 12.481], [8.34, 2.939, 5.417], [7.462, 1.465, 7.759], [2.488, 6.833, 14.985], [3.866, 0.586, 10.536], [2.578, 4.582, 12.332], [8.716, 5.328, 11.005], [3.302, 5.416, 14.909], [3.541, 6.37, 7.17], [8.438, 3.956, 7.502], [7.54, -0.031, 9.877], [2.795, 9.296, 5.848], [6.713, 3.337, 11.013], [5.598, 9.187, 6.428], [9.076, 9.764, 11.875], [0.24, 7.899, 5.981], [0.21, 9.843, 11.812], [8.172, 3.712, 21.237], [5.954, 3.956, 17.813], [8.541, 7.48, 15.819], [5.884, 7.479, 13.823], [8.171, 10.713, 21.238], [4.333, 1.958, 21.734], [5.848, 10.01, 15.202], [1.668, 7.208, 22.829], [8.215, 1.96, 23.194], [10.7, 7.21, 21.435], [10.699, 3.709, 21.437], [7.71, 3.916, 19.051], [2.962, 5.458, 23.205], [1.668, 3.708, 22.83], [9.266, 0.877, 17.263], [0.728, 8.845, 15.656], [9.326, 1.924, 19.55], [8.215, 5.46, 23.192], [6.922, 3.707, 22.824], [2.489, 8.891, 19.422], [9.585, 5.459, 21.722], [2.438, 3.6, 19.222], [5.224, 2.017, 17.944], [8.076, 10.807, 19.014], [0.522, 1.958, 23.25], [1.423, 0.432, 17.556], [7.961, 9.096, 17.147], [5.776, 1.957, 23.255], [4.44, 1.73, 15.752], [6.831, 2.05, 19.283], [1.668, 10.707, 22.83], [0.521, 5.459, 23.251], [2.922, 7.211, 21.248], [6.785, 5.842, 19.126], [5.694, 9.016, 17.422], [9.297, 5.329, 19.584], [7.946, 10.815, 15.858], [10.698, 10.708, 21.439], [3.357, 2.949, 17.558], [1.478, 1.893, 19.65], [5.446, 10.708, 21.442], [6.922, 7.207, 22.823], [2.963, 1.961, 23.206], [5.775, 8.957, 23.255], [2.737, 7.013, 19.037], [9.585, 1.958, 21.722], [4.017, 5.277, 19.411], [2.92, 3.712, 21.247], [8.173, 7.212, 21.237], [8.016, 7.523, 19.169], [1.444, 5.42, 19.379], [2.963, 8.96, 23.204], [4.334, 8.958, 21.732], [4.083, 2.011, 19.662], [8.617, 3.768, 15.239], [5.775, 5.458, 23.255], [8.214, 8.959, 23.192], [8.808, 4.078, 17.267], [2.71, 10.811, 19.143], [10.486, 5.36, 17.925], [0.521, 8.957, 23.252], [5.446, 3.708, 21.442], [10.334, 6.378, 15.524], [6.922, 10.707, 22.824], [9.586, 8.958, 21.722], [8.156, 9.129, 14.568], [10.104, 3.034, 14.293], [6.544, 7.248, 16.505], [5.447, 7.207, 21.44], [4.333, 5.458, 21.734], [2.92, 10.714, 21.248], [6.546, 8.965, 19.223], [5.3, 5.635, 18.14], [4.93, 0.921, 11.922], [6.511, 9.043, 13.791], [1.685, 10.312, 15.916], [1.724, 1.464, 15.136], [2.383, 4.218, 15.427], [6.635, 0.554, 17.38], [0.939, 2.088, 13.585], [10.67, 1.782, 18.204], [3.339, 9.787, 15.692], [6.516, 10.2, 12.4], [7.714, 5.622, 14.971], [7.562, 2.155, 15.222], [6.052, 6.31, 15.05], [1.487, 6.882, 17.376], [4.499, 7.332, 18.027], [9.159, 6.938, 17.647], [2.85, 2.637, 15.909], [4.685, 5.499, 15.783], [9.231, 9.101, 19.63]]}, "run_times": ["melt and quench of 2 cells with the learned potential PET-MAD, 64 runs (164 atoms): 2,020 to 6,448 s each on 4 vCPUs (AMD EPYC, Intel Xeon).", "r²SCAN relaxation, 128 runs (164 atoms): 102 to 666 s each on 16 vCPUs (AMD EPYC, Intel Xeon).", "HSE06 single point, 4 runs (164 atoms): 408 to 1,128 s each on 16 vCPUs (AMD EPYC, Intel Xeon)."]}